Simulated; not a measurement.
{"formula": "La4AgGa3", "space_group": "P4/mmm", "property": "Bader charges", "method": {"name": "r²SCAN, with Bader's analysis of the density", "program": "our DFT code", "known_error": "In our tests on over 100 crystals, our DFT code's and VASP's mean charges of an element differed by 0.01 e in the median, and by about 0.3 e at most, in perchlorates, where our DFT code's match a calculation with all the electrons."}, "notes": ["Sites are numbered by element in the order of the structure's list, and are given only where an element's atoms differ by 0.05 e or more.", "A Bader charge is not an oxidation state: in a salt it's usually smaller, and in an alloy it also counts how the atoms share the space.", "Our own script averages the atoms' charges, and gives any maximum of the density on a bond between two like atoms of a non-metal or metalloid to those atoms.", "Electrons between the atoms, as in an electride, count as an atom's unless the density has a maximum there."], "values": {"mean_charges_e": {"La": 1.24, "Ag": -1.06, "Ga": -1.3}, "charges_of_unlike_sites_e": {"Ga1": -1.33, "Ga2": -1.32, "Ga3": -1.25}, "mean_basin_volumes_Å3": {"La": 24.9, "Ag": 28.8, "Ga": 29.7}}, "structure": {"cell": {"a": 5.323, "c": 7.675}, "sites": [["La", "4i", 0, 0.5, 0.2547], ["Ag", "1a", 0, 0, 0], ["Ga", "1b", 0, 0, 0.5], ["Ga", "1c", 0.5, 0.5, 0], ["Ga", "1d", 0.5, 0.5, 0.5]], "relaxed_in": "r²SCAN", "starting_structure": "a calculated one from the Alexandria database"}, "ground_state": {"method": "r²SCAN", "program": "our DFT code", "energy_above_hull_meV_per_atom": 50, "magnetic_order": "none"}, "run_times": {"this_property": ["Our DFT code, r²SCAN single point with Bader charges (8 atoms, 392 k-points): 23 s on 4 vCPUs (AMD EPYC)."]}}